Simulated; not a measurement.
{"formula": "ScRuRhGa", "space_group": "F-43m", "property": "plasma frequency and Fermi velocity", "method": {"name": "r²SCAN", "program": "The DFT code and BoltzTraP2 26.3.1", "known_error": "In our tests on 28 metals, its plasma frequencies missed the measured ones by 13% in the median and were mostly too high, most of all in the magnets Fe and FeSn, at 1.7 and 2.6 times the measured."}, "notes": ["BoltzTraP2 interpolated the bands from 120 irreducible k-points. The sums over the Fermi surface are at 300 K, without spin–orbit coupling. The plasma frequency is Drude's, unscreened. All electrons are taken to have one mean free path λ, which isn't calculated. Correlations that make electrons heavier are left out."], "caution": "The crystal's structure or ground state is in some doubt; see the notes after the results.", "values": {"plasma_frequency_eV": 5.1, "rms_fermi_velocity_1e5_m_per_s": 4.89, "resistivity_times_mean_free_path_1e-16_ohm_m2": 9.8}, "structure": {"cell": {"a": 6.186}, "sites": [["Sc", "4a", 0, 0, 0], ["Ru", "4c", 0.25, 0.25, 0.25], ["Rh", "4d", 0.75, 0.75, 0.75], ["Ga", "4b", 0.5, 0.5, 0.5]], "relaxed_in": "r²SCAN", "starting_structure": "a calculated one from the Alexandria database"}, "ground_state": {"method": "r²SCAN", "program": "dft", "energy_above_hull_meV_per_atom": 25, "magnetic_order": "none"}, "notes_on_the_results": {"notes": ["On their own k-mesh, these sums have 0.62 states per eV and atom at the Fermi level.", "The remaining notes are on the crystal's structure and ground state.", "The crystal lies 25 meV per atom above another structure of this formula, one from Alexandria in space group Pmmm."]}, "run_times": {"this_property": ["r²SCAN single point with band energies, 3 runs (4 atoms, 9×9×9 k-mesh): from 8 s (bands at 56 k-points) to 14 s (bands at 320 k-points) on 4 vCPUs (AMD EPYC), summing to 30 s.", "BoltzTraP2, band interpolation and Boltzmann transport, 2 runs (4 atoms, 3 bands): 8 s (56 irreducible k-points) and 10 s (120 irreducible k-points) on 4 vCPUs (AMD EPYC).", "Together these used 3.2 vCPU-minutes."]}}